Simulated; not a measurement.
{"formula": "Li2Tl3NpF9", "space_group": "P-3m1", "property": "band gap", "method": {"name": "HSE06, without phonons or spin–orbit coupling", "program": "dft", "known_error": "We have no test on such magnets, and in our tests on four magnetic dioxides of actinides HSE06 missed the measured gap by 0.3 eV on average."}, "notes": ["Spin–orbit coupling, which is left out, splits a partly filled f shell, and may change this gap markedly.", "Coordinates of k are in the reciprocal axes of the conventional cell.", "The remaining notes are on the crystal's structure and ground state.", "A partly filled 5f shell has several states in r²SCAN, and a calculation can end in one that is up to 0.1 eV per atom above the lowest, with another gap and another ranking of the magnetic orders.", "The ground state's moments on neptunium are the spins alone, without the orbital moments that spin–orbit coupling brings. The real moments on neptunium, and their order, may be quite different, or they may vanish.", "r²SCAN puts the filled 5f levels of neptunium too high and the empty ones too low, so the real gap may be much wider than r²SCAN's, as it was by 1.5 to 2 eV in our tests of three dioxides.", "r²SCAN can choose the wrong magnetic order, or give one to a crystal that really has none."], "caution": "Some of these results are doubtful; see the notes after them.", "values": {"band_gap_eV": 3.79, "gap_type": "direct", "valence_top_at": "M", "conduction_bottom_at": "M", "least_direct_gap_eV": 3.79, "band_gap_with_spin_orbit_eV": null}, "structure": {"cell": {"a": 5.925, "c": 7.656}, "sites": [["Li", "2d", "1/3", "2/3", 0.1511], ["Tl", "1a", 0, 0, 0], ["Tl", "2d", "1/3", "2/3", 0.7485], ["Np", "1b", 0, 0, 0.5], ["F", "3e", 0.5, 0, 0], ["F", "6i", 0.1675, 0.8325, 0.3254]], "relaxed_in": "r²SCAN", "starting_structure": "a calculated one from the Alexandria database"}, "ground_state": {"method": "r²SCAN", "program": "dft", "energy_above_hull_meV_per_atom": 58, "band_gap_eV": 1.75, "band_gap_with_spin_orbit_eV": 1.88, "magnetic_order": "ferromagnetic", "kind_of_order_is_decided_in_this_method": false}, "notes_on_the_results": {"notes": ["Both edges belong to the majority spin.", "The valence bands are as high at a point near k = (0.17, 0.17, 0), to within 0.01 eV.", "HSE06's state is the lower of two that were found with the d or f orbitals filled differently, by 76 meV per atom.", "HSE06 with spin–orbit coupling isn't set up here for magnets. The change that the coupling makes in r²SCAN would leave a gap of 3.91 eV, but what it does to this partly filled shell there needn't hold in HSE06.", "The remaining notes are on the crystal's structure and ground state.", "The magnetic order is undecided, since the lowest states are too close to rank with confidence.", "An earlier run with moments ended about 14 meV per atom below the ground state that is given, in a state of the electrons that the final runs didn't find again. So the crystal's energy is probably too high by about that, and the differences between its magnetic orders are in doubt."]}, "run_times": {"this_property": ["HSE06 single point with band energies, 2 runs (15 atoms, 36 k-points, bands at 3 k-points, spin-polarised): 2.4 to 2.9 min each on 16 vCPUs (Intel Xeon).", "PBEsol+U single point, 4 runs (15 atoms, 18 k-points, spin-polarised): 9 s to 1.8 min each on 4 vCPUs (Intel Xeon), summing to 2.6 min.", "PBEsol+U search for the lowest filling of the orbitals (15 atoms, 18 k-points, spin-polarised, light settings): 2.9 min on 4 vCPUs (Intel Xeon).", "Together these used 1.8 vCPU-hours."]}}